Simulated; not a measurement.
{"formula": "Zr2Zn3Al3", "space_group": "Pmmm", "property": "orbital make-up of the electronic states", "method": {"name": "r²SCAN, with Löwdin's projections of the states", "program": "our DFT code", "known_error": "In our tests on 61 crystals, our DFT code and VASP agreed within 0.05 eV on a centre and 1 point on a share nine times in ten, but another choice of orbitals often changes a share by 10 to 60% of itself, and typically moves a centre by 0.1 eV, or by 0.3 for an early metal's d and 0.7 for a metal's p."}, "notes": ["Our DFT code projects the states on free atoms' orbitals, made orthogonal by Löwdin's method, and our own script averages over energy, so counts and shares are approximate.", "A shell's centre is the mean energy of the middle 80% of its filled states, over all its element's atoms, and its marks are the means around their 10% and 90% points. Its count includes its share of the bonds, so a formally empty shell has one too.", "In our tests against measurement (in arXiv:1505.05245 and arXiv:2007.11150), r²SCAN put the d states of Zn and Cd 1.6 to 3.2 eV too high.", "Energies are from the Fermi level, and states are counted down to −17 eV. A shell may have gaps between its marks, so its centre is a mean and needn't be a level. Weight in a distant band can pull a mark far out, and the centre too.", "Densities of states are of both spins, and are converged to about 5%, except beside narrow peaks and in dips. Those at the Fermi level are averaged over about 0.1 eV, so beside a steep edge they take in its tail.", "The rest of the states lies in shells that aren't named, such as most elements' outer s, or in no orbital, as between the atoms. Most metals' empty p shells aren't projected on, so their neighbours' counts and shares take in part of that weight."], "values": {"filled_shells": {"Zr 4d": {"electrons_per_atom": 3.8, "centre_eV": -2.04, "lower_mark_eV": -5.5, "upper_mark_eV": -0.5}, "Zn 3d": {"electrons_per_atom": 9.9, "centre_eV": -7.4, "lower_mark_eV": -7.7, "upper_mark_eV": -7.1}, "Al 3p": {"electrons_per_atom": 2.5, "centre_eV": -3.27, "lower_mark_eV": -7.3, "upper_mark_eV": -1.0}}, "states_at_the_fermi_level_per_eV_per_atom": 0.28, "mean_states_per_eV_per_atom_in_ranges_from_the_fermi_level": {"−1.5 to 0 eV": 0.47, "−0.3 to 0 eV": 0.3, "0 to 0.3 eV": 0.25, "0 to 1.5 eV": 0.26}, "shares_at_the_fermi_level_percent": {"Zr 4d": 62, "Al 3p": 22, "Zn 3d": 2, "the rest": 14}, "states_at_the_fermi_level_per_eV_per_atom_of_its_element": {"Zr 4d": 0.69, "Zn 3d": 0.012, "Al 3p": 0.16}}, "structure": {"cell": {"a": 4.031, "b": 4.055, "c": 8.127}, "sites": [["Zr", "2q", 0, 0, 0.2515], ["Zn", "1b", 0.5, 0, 0], ["Zn", "1e", 0, 0.5, 0], ["Zn", "1g", 0, 0.5, 0.5], ["Al", "1d", 0.5, 0, 0.5], ["Al", "2t", 0.5, 0.5, 0.2436]], "relaxed_in": "r²SCAN", "starting_structure": "a calculated one, made by putting other elements into a structure from the Materials Project or the Crystallography Open Database and relaxing it with the learned potential PET-OMat"}, "ground_state": {"method": "r²SCAN", "program": "our DFT code", "energy_above_hull_meV_per_atom": 0, "magnetic_order": "none"}, "notes_on_the_results": {"notes": ["Within 1.5 eV of the Fermi level the density of states, per eV and atom and averaged over about 0.1 eV, is highest (0.77) at the lower end of that range. Within 1.5 eV of the Fermi level it is lowest (0.17) at +0.80 eV."]}, "run_times": {"this_property": ["Our DFT code, r²SCAN single point with density of states (8 atoms, 405 k-points, 2,048-point k-mesh for the density of states): 17 s on 16 vCPUs (AMD EPYC)."]}}